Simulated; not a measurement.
{"formula": "Ag2GeSbS4", "space_group": "Pmn2_1", "property": "Bader charges", "method": {"name": "r²SCAN, with Bader's analysis of the density", "program": "our DFT code", "known_error": "In our tests on over 100 crystals, our DFT code's and VASP's mean charges of an element differed by 0.01 e in the median, and by about 0.3 e at most, in perchlorates, where our DFT code's match a calculation with all the electrons."}, "notes": ["A Bader charge is not an oxidation state: in a salt it's usually smaller, and in an alloy it also counts how the atoms share the space.", "Our own script averages the atoms' charges, and gives any maximum of the density on a bond between two like atoms of a non-metal or metalloid to those atoms.", "Electrons between the atoms, as in an electride, count as an atom's unless the density has a maximum there.", "The values leave out spin–orbit coupling."], "caution": "The crystal's structure or ground state is in some doubt; see the notes after the results.", "values": {"mean_charges_e": {"Ag": 0.45, "Ge": 1.36, "Sb": 0.92, "S": -0.8}, "mean_basin_volumes_Å3": {"Ag": 21.7, "Ge": 13.7, "Sb": 28.2, "S": 26.2}}, "structure": {"cell": {"a": 8.938, "b": 6.484, "c": 6.566}, "sites": [["Ag", "4b", 0.2372, 0.1519, 0], ["Ge", "2a", 0, 0.3597, 0.5165], ["Sb", "2a", 0, 0.6922, 0.9718], ["S", "2a", 0, 0.3211, 0.8649], ["S", "2a", 0, 0.6953, 0.4637], ["S", "4b", 0.209, 0.2172, 0.391]], "relaxed_in": "r²SCAN", "starting_structure": "a calculated one from the Alexandria database"}, "ground_state": {"method": "r²SCAN", "program": "our DFT code", "energy_above_hull_meV_per_atom": 118, "magnetic_order": "none"}, "notes_on_the_results": {"notes": ["The remaining notes are on the crystal's structure and ground state.", "The crystal's relaxation moved far from the starting structure.", "Started from a learned potential's guess instead, DFT relaxes the crystal into another form, with space group Pmn2_1 and 22.67 Å³ per atom, which is 26 meV per atom lower, and which the energy above the hull doesn't count."]}, "run_times": {"this_property": ["Our DFT code, r²SCAN single point with Bader charges (16 atoms, 240 k-points): 29 s on 16 vCPUs (AMD EPYC)."]}}